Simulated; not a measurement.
{"formula": "C16H16O5", "space_group": "P2_1", "property": "band gap", "method": {"name": "HSE06, without phonons or spin–orbit coupling, but for the values that name the coupling", "program": "dft", "known_error": "In our tests on crystals of molecules or rare-gas atoms, HSE06's gap was 2 to 4.6 eV narrower than our G₀W₀'s and 3.8 narrower than one measured band gap, though 0.3 above one edge of absorption."}, "notes": ["Coordinates of k are in the reciprocal axes of the conventional cell."], "values": {"band_gap_eV": 4.08, "gap_type": "indirect", "valence_top_at": "Γ", "conduction_bottom_at": "zone-boundary point k = (0.5, 0, 0)", "least_direct_gap_eV": 4.11, "least_direct_gap_at": "zone-boundary point k = (0.5, 0, 0)", "band_gap_with_spin_orbit_eV": 4.08}, "structure": {"cell": {"a": 7.897, "b": 6.011, "c": 13.617, "beta": 90.11}, "sites": [["C", "2a", 0.0295, -0.0013, 0.0876], ["C", "2a", 0.0363, 0.0969, 0.6967], ["C", "2a", 0.086, 0.4562, 0.3621], ["C", "2a", 0.0949, 0.1611, 0.2316], ["C", "2a", 0.1161, 0.5701, 0.869], ["C", "2a", 0.1376, 0.5328, 0.4538], ["C", "2a", 0.1564, 0.2598, 0.3223], ["C", "2a", 0.165, 0.0558, 0.1524], ["C", "2a", 0.2117, 1, 0.7043], ["C", "2a", 0.2613, 0.4163, 0.5058], ["C", "2a", 0.2896, 0.1561, 0.3738], ["C", "2a", 0.298, 0.5545, 0.8945], ["C", "2a", 0.3398, 0.2317, 0.4657], ["C", "2a", 0.3947, 0.774, 0.9098], ["C", "2a", 0.4339, 0.9078, 0.8176], ["C", "2a", 0.4238, 0.5722, 0.1676], ["H", "2a", 0.0117, 0.6272, 0.2293], ["H", "2a", 0.0373, 0.9126, 0.0181], ["H", "2a", 0.0493, 0.2593, 0.6612], ["H", "2a", 0.084, 0.6841, 0.4842], ["H", "2a", 0.2977, 0.021, 0.1433], ["H", "2a", 0.2797, 0.6337, 0.6113], ["H", "2a", 0.3058, 0.4557, 0.9617], ["H", "2a", 0.3288, 0.8817, 0.9622], ["H", "2a", 0.3072, 0.4832, 0.1497], ["H", "2a", 0.3628, 0.4589, 0.8372], ["H", "2a", 0.4012, 0.6697, 0.2336], ["H", "2a", 0.4367, 0.1446, 0.5068], ["H", "2a", 0.4748, 0.9532, 0.3657], ["H", "2a", 0.4624, 0.7975, 0.7561], ["H", "2a", 0.4532, 0.6849, 0.1071], ["H", "2a", 0.5168, 0.7317, 0.9431], ["O", "2a", 0.0775, 0.6664, 0.7812], ["O", "2a", 0.2804, 0.0322, 0.7925], ["O", "2a", 0.283, 0.9045, 0.6372], ["O", "2a", 0.3111, 0.4778, 0.598], ["O", "2a", 0.3671, 0.98, 0.3316]], "relaxed_in": "r²SCAN+rVV10", "starting_structure": "a measured one from the Crystallography Open Database"}, "ground_state": {"method": "r²SCAN+rVV10", "program": "dft", "energy_above_hull_meV_per_atom": 195, "band_gap_eV": 3.33, "magnetic_order": "none"}, "notes_on_the_results": {"notes": ["Spin–orbit coupling doesn't change the gap in r²SCAN on this structure, and so is taken not to change HSE06's."]}, "run_times": {"this_property": ["HSE06 single point with band energies (74 atoms, 8 k-points, bands at 4 k-points): 84 s on 16 vCPUs (Intel Xeon).", "r²SCAN single point, 2 runs (74 atoms): 15 s (18 k-points) and 55 s (60 k-points) on 16 vCPUs (Intel Xeon).", "r²SCAN single point with band energies, 2 runs (74 atoms, 18 k-points): 22 s (bands at 10 k-points) and 41 s (bands at 45 k-points) on 16 vCPUs (Intel Xeon).", "r²SCAN+SOC single point with band energies (74 atoms, 18 k-points, with a search for the band edges over many further k-points): 4.1 min on 16 vCPUs (Intel Xeon).", "Together these used 2.0 vCPU-hours.", "Of these, the runs added for a study of the band edges with spin–orbit coupling (methods run: r²SCAN, r²SCAN+SOC) used 1.7 vCPU-hours.", "A calculation may also rest on runs that weren't added for it."]}}